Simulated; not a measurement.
{"formula": "FeSb2", "space_group": "I4/mcm", "property": "magnetic moments under pressure", "method": {"name": "r²SCAN, from cells of slightly less and more volume with the shape and atoms relaxed, at 0 K", "program": "dft", "known_error": "In our tests of r²SCAN on three strongly magnetic metals, the net moment's fall with pressure was within 12% of the measured one in two of them, but three times too small in YFe₂, and in 29 crystals whose d ln m/d ln V was 1 or more, another meta-GGA found no magnetic order in half, and typically differed by a factor of two in the rest."}, "notes": ["The values leave out spin–orbit coupling.", "The remaining notes are on the crystal's structure and ground state.", "A real form can lie above another if it is made at high pressure or temperature. DFT can also misrank two forms, as r²SCAN puts rutile above anatase, and hcp Co above bcc.", "r²SCAN puts the magnetic metals Cr, Fe and Co too low in energy beside many of their compounds, so one that has been made can seem unstable, most of all where that element is among its competing phases.", "r²SCAN can give a metal moments that are too large, or that the real one lacks, and can choose the wrong order."], "caution": "The crystal's structure or ground state is in some doubt; see the notes after the results.", "values": {"log_moment_slope_with_log_volume": 0.8, "hydrostatic_bulk_modulus_GPa": 79.5}, "measured": ["Measured on FeSb2 (orthorhombic marcasite-type, Pnnm): bulk modulus 84 GPa (high-pressure compression experiment)."], "structure": {"cell": {"a": 6.646, "c": 5.581}, "sites": [["Fe", "4a", 0, 0, 0.25], ["Sb", "8h", 0.1577, 0.6577, 0]], "relaxed_in": "r²SCAN", "starting_structure": "a calculated one from the Materials Project"}, "ground_state": {"method": "r²SCAN", "program": "dft", "energy_above_hull_meV_per_atom": 247, "magnetic_order": "ferromagnetic"}, "notes_on_the_results": {"notes": ["With 2% less and more volume (steps of 0.02 in ln V), and the shape and atoms relaxed, in the same magnetic order, the pressure changes by +1.67 and −1.51 GPa, which is a bulk modulus of 79.5 GPa. Each 1% of volume changes a by 0.32% and c by 0.36%.", "The integral of the spin density's size, which is 1.06 μB per atom, changes by −1.58% when squeezed and by +1.60% when stretched, so d ln m/d ln V is 0.80. The net moment changes by −0.029 and +0.028 μB per formula unit.", "The remaining notes are on the crystal's structure and ground state.", "Another structure of this formula, a measured one (COD 9012543) in space group Pnnm, lies 171 meV per atom below the crystal."]}, "run_times": {"this_property": ["r²SCAN relaxation in a fixed cell, 5 runs (6 atoms, 9×9×9 k-mesh, spin-polarised): from 10 s (1 step) to 13 s (3 steps) on 16 vCPUs (AMD EPYC), summing to 57 s."]}}